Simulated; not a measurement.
{"film": "amorphous Ga₂O₃", "defect": "one added H", "method": "Plane-wave PAW DFT in VASP 6.6.1, with the potentials In_d, Ga_d_GW, Zn, O and H, at 450 eV, in a periodic amorphous cell of about 72 metal atoms, made self-consistent at the one k-point (¼, ¼, ¼). Each run begins with a rough one in PBEsol, which in a charged cell gives a BRMIX warning, as it starts from neutral atoms. Every run is a single point at a structure that r²SCAN relaxed in our DFT code, in a cell that a learned potential had quenched. A defect's structure is a minimum from a search about one site. It needn't be the lowest there, nor its charge the stable one. The cell has one defect for about 100 O, and a uniform background cancels any charge. Its O are matched to the perfect film's by the least movement, which also names any vacant site, and a distance from the defect is from the nearest of that site and its H. r²SCAN and LAK are meta-GGAs, and HSE06 is a screened hybrid. A shift is a core electron's binding energy, as XPS sees it, less its element's mean in the perfect cell. An initial-state shift has no hole, and is that of the depth of r²SCAN's 1s level, for the metals too. A shift with the hole comes from the cost in total energy of taking an electron from one atom's O 1s, In 3d, Ga 2p or Zn 2p shell and out of the cell, while the valence electrons relax, without spin, and the atoms and the other core electrons are held. That cost less the 1s level's depth is set against its mean over eight O, or two atoms of that metal, drawn at random from the perfect cell, and the difference is added to the initial-state shift. A defect's cell is aligned with the perfect one on the levels of the half of the atoms that lie furthest from the defect. The atoms described are any hydroxyl's O, the nearest metal to any H on metal and, where electrons are trapped, the nearby metal or pair of metals whose spheres gain most s electrons in r²SCAN. Beside an H, those must also match the metals that hold the electrons in our DFT code. If that leaves no O or no metal, the most changed one is added, which is that within 4 Å whose 1s level the defect moves most, up or down. In, Ga and Zn count as bonded to O within 2.65, 2.35 and 2.5 Å, and to H within 2.45, 2.2 and 2.25, and H to O within 1.3.", "film's_making": "The film is modelled by 8 cubic, periodic and stoichiometric cells of 180 atoms, with no surface and no hydrogen of their own. A learned potential cooled each from a melt, at 10 K/ps from 1,900 to 700 K, at no pressure. r²SCAN relaxed the cells to zero pressure, though a cube keeps a shear stress of about 1 GPa, and aged them: it put a vacancy (neutral, and +2) or a proton at each O, or a hydride beside each metal atom, relaxed, undid that and relaxed again, and kept any form that was over 0.04 eV lower with no O–O or metal–metal bond. A wider search can still find lower ones. A sputtered or ALD film isn't made so, and its structure may differ.", "known_errors": "An initial-state shift can have the wrong sign beside a defect: in our first 450 or so defects, r²SCAN's hole added 0.4 to 1.0 eV at a hydroxyl, and took 0.3 to 1.0 eV from a metal with trapped electrons, 0.2 ± 0.1 from a hydride's metal and 0.1 ± 0.2 from an O beside a vacancy. Beside a charged defect that was alone, with no free carriers, the shifts would be roughly 0.2 eV higher for each positive charge and lower for each negative one, which can be 100% of them, and that isn't added. The few drawn atoms leave the zero of the shifts with a hole unsure by about 0.04 eV, or 8% of a shift of 0.5 eV. In five defects' cells, a cutoff of 600 eV or four k-points moved r²SCAN's shifts by at most 0.01 eV, or 2% of their mean size. Between gases, such shifts were within about 5% of those of PySCF with all electrons, though each metal had only two or three gases. No larger cell was tried, and no second code has repeated a film.", "lab_check": "Against hydroxyls' measured O 1s shifts in eight crystalline hydroxides and oxyhydroxides, r²SCAN's were 14% (0.16 eV) off on average, mostly too small, which passes our bar of 25%. LAK's and HSE06's were 12% off. In amorphous InGaZnO₄, ZnGa₂O₄ and ZnAl₂O₄, seven separations of O 1s from a metal's line, less the same in that metal's own oxide, were 92% (0.23 eV) off in r²SCAN, which misses that bar, though the sources themselves scatter by 0.1 to 0.3 eV. The shifts of metal–metal bonds in GaSe and InSe had the right sign and were 33% too small, but are too few for a test. No shift at a vacancy or a hydride was checked.", "series": "XPS shifts: added H atoms in amorphous Ga₂O₃", "cell": {"name": "cell 3, site 148", "atoms_with_no_defect": "Ga72 O108", "side_Å": 12.74, "film's_density_g/cm³": 5.26}, "charge": "−1", "hydrogen_is": "H on metal", "atoms_within_4_Å_of_the_defect_or_described_below,_by_their_numbers_in_this_cell,_xyz_in_Å": "H 180: 0.00 0.00 0.00; Ga 4: -1.09 0.04 -1.09; Ga 25: 1.84 0.25 -0.10; O 160: 1.64 -0.85 1.32; O 133: 1.44 0.85 -1.77; O 148: -2.18 1.23 -0.07; O 125: -0.78 0.21 2.37; O 72: 1.55 1.81 1.01; O 77: -1.37 -1.76 -1.30; Ga 10: 0.96 0.88 2.60; O 124: -1.01 0.92 -2.73; Ga 45: -2.05 1.51 1.89; Ga 62: 1.29 -2.63 1.59; Ga 70: 0.59 3.37 0.35; Ga 68: -0.38 -3.32 -0.90; O 82: -1.01 3.05 1.56; Ga 43: 0.43 2.28 -2.72; O 168: 1.69 -3.00 -1.22; O 126: 3.66 0.52 -0.59; O 173: -0.18 3.50 -1.36; O 139: -3.23 -1.97 0.95; Ga 63: -0.92 -1.21 3.60; O 171: 0.21 -3.88 0.74", "about_this_form": ["This form came from a search for H on metal, which usually isn't the lowest at this charge: in r²SCAN a hydroxyl beside a metal–metal bond is often lower."], "atoms": [{"line": "O 1s of atom 126", "is": "the most changed O within 4 Å", "neighbours_(and_how_many_O_each_metal_has)": "Ga at 1.84 Å (4 O), Ga at 1.90 Å (4 O), Ga at 2.01 Å (5 O)", "from_the_defect_Å": 3.74, "in_the_perfect_film": "Ga at 1.85 Å (4 O), Ga at 1.88 Å (4 O), Ga at 1.95 Å (5 O)", "moved_from_there_Å": 0.12, "initial-state_shift_in_r²SCAN_eV": 0.08, "of_which_the_change_from_the_perfect_film_eV": -0.83, "shift_with_the_hole_eV": {"r²SCAN": -0.01, "LAK": -0.01, "HSE06": -0.01}}, {"line": "Ga 2p of atom 4", "is": "the nearest metal to an H on metal", "neighbours": "O at 1.83, 1.87 and 1.91 Å; H at 1.54 Å; nearest metal Ga at 3.10 Å", "from_the_defect_Å": 1.54, "in_the_perfect_film": "O at 1.80, 1.87, 1.87 and 1.88 Å; nearest metal Ga at 2.90 Å", "moved_from_there_Å": 0.11, "initial-state_shift_in_r²SCAN_eV": -0.01, "of_which_the_change_from_the_perfect_film_eV": -0.11, "shift_with_the_hole_eV": {"r²SCAN": -0.16, "LAK": -0.18, "HSE06": -0.17}}], "other_atoms_within_4_Å": {"columns": "the atom (and its neighbours), its distance from the defect in Å, its initial-state shift in r²SCAN, and the change in that from the perfect film, in eV", "rows": ["Ga 25 (4 O and 1 H, was 4 O) 1.86 -0.13 -0.06", "O 160 (Ga3, was Ga2) 2.27 -0.33 0.19", "O 133 (Ga3) 2.43 -0.53 -0.55", "O 148 (Ga3) 2.50 0.21 -0.16", "O 125 (Ga3) 2.50 0.24 -0.11", "O 72 (Ga4) 2.58 0.52 -0.14", "O 77 (Ga3) 2.59 -0.23 -0.34", "Ga 10 (5 O, was 4 O) 2.91 0.14 -0.10", "O 124 (Ga3) 3.06 0.20 0.12", "Ga 45 (5 O) 3.18 0.15 -0.11", "Ga 62 (4 O) 3.33 0.04 0.14", "Ga 70 (5 O) 3.44 0.39 -0.08", "Ga 68 (5 O) 3.46 -0.59 -0.13", "O 82 (Ga3) 3.57 -0.15 -0.09", "Ga 43 (5 O) 3.58 -0.04 -0.07", "O 168 (Ga3) 3.65 -0.57 0.06", "O 173 (Ga3) 3.76 0.55 0.14", "O 139 (Ga3) 3.90 -0.45 -0.19", "Ga 63 (4 O) 3.91 0.09 -0.07", "O 171 (Ga3) 3.95 -0.45 -0.08"]}, "initial-state_shifts_in_r²SCAN_of_the_cell's_108_O": {"mean_change_from_the_perfect_film_of_the_13_within_4_Å_eV": -0.15, "greatest_eV": {"here": 0.84, "at_the_same_sites_in_the_perfect_film": 0.9}, "number_over_+0.8_eV": {"here": 1, "at_the_same_sites_in_the_perfect_film": 1}}, "rough_addition_to_the_shifts_beside_the_defect_if_it_were_alone,_with_no_background_or_free_carriers,_as_a_point_charge_in_the_film's_calculated_static_permittivity_eV": -0.24, "mean_seconds_for_one_hole_on_16_vCPUs,_with_the_last_two_starting_from_r²SCAN's_orbitals": {"the start in PBEsol": 245, "r²SCAN": 326, "LAK": 291, "HSE06": 2308}, "run_times": ["r²SCAN ground state, with core levels and field gradients, in VASP, 2 runs (180 to 181 atoms): 452 to 475 s each on 16 vCPUs (Intel Xeon).", "single points with a core hole in r²SCAN, then LAK, then HSE06, in VASP, 2 runs (181 atoms): 2,624 to 3,718 s each on 16 vCPUs (Intel Xeon).", "LAK ground state, with core levels and field gradients, in VASP (181 atoms): 1,114 s on 16 vCPUs (AMD EPYC).", "HSE06 ground state, with core levels and field gradients, in VASP (181 atoms): 2,272 s on 16 vCPUs (Intel Xeon)."]}